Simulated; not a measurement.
{"formula": "Ag2P3", "space_group": "C2/m", "property": "effective masses", "method": {"name": "r²SCAN without spin–orbit coupling or phonons, as the bare bands' conductivity masses, averaged over each edge's carriers at 300 K", "program": "Our DFT code and BoltzTraP2 26.3.1", "known_error": "In our tests against HSE06 with spin–orbit coupling, r²SCAN's mean masses were 8% off for the electrons of 12 semiconductors and 13% off for the holes of nine, which were mostly too light."}, "notes": ["A carrier's mass is the harmonic mean over directions.", "The distance to the next band is the least at one k-point, among the states within 0.1 eV of the edge.", "Coordinates of k are in the reciprocal axes of the conventional cell."], "structure": {"cell": {"a": 5.984, "b": 14.839, "c": 4.681, "beta": 109.64}, "sites": [["Ag", "4e", 0.25, 0.25, 0], ["Ag", "4h", 0, 0.1007, 0.5], ["P", "4i", 0.32, 0, 0.0256], ["P", "8j", 0.1698, 0.3814, 0.6846]], "relaxed_in": "r²SCAN", "starting_structure": "a calculated one, made by putting other elements into a structure from the Materials Project or the Crystallography Open Database and relaxing it with the learned potential PET-OMat"}, "values": {"electron_mass_mₑ": 0.24, "electron_masses_by_direction_mₑ": {"at 5° from [101]": 0.11, "at 10° from [10−1]": 0.59, "along b": 0.79}, "electron_density_of_states_mass_mₑ": 0.38, "effective_density_of_conduction_states_at_300_K_per_cm3": 5.9e+18, "conduction_bottom_at": "zone-boundary point k = (0, 0, 0.5)", "distance_to_the_next_conduction_band_eV": 0.35, "hole_mass_mₑ": 0.69, "hole_masses_by_direction_mₑ": {"at 8° from the normal to the bc plane": 0.54, "along b": 0.76, "at 8° from c": 0.84}, "hole_density_of_states_mass_mₑ": 1.1, "effective_density_of_valence_states_at_300_K_per_cm3": 3.1e+19, "valence_top_at": "Γ", "distance_to_the_next_valence_band_eV": 0.04}, "ground_state": {"method": "r²SCAN", "program": "our DFT code", "energy_above_hull_meV_per_atom": 14, "magnetic_order": "none"}, "repeats": [{"of": "a calculation of effective masses", "report": ["Carrier masses, on the structure that our DFT code relaxed, by BoltzTraP2 on VASP's bands in r²SCAN without spin–orbit coupling, whose gap is 0.61 eV. They are averaged over the carriers in all of a band edge's valleys at 300 K, with one relaxation time. Below, k is in the reciprocal axes of the conventional cell.", "Electrons, whose edge lies at the zone-boundary point k = (0, 0, 0.5): 0.11 mₑ at 5° from [101], 0.59 at 10° from [10−1] and 0.80 along b, with a harmonic mean of 0.24. Their density-of-states mass, with all bands and valleys, is 0.38 mₑ. At the edge's own wavevector, the next band lies 0.45 eV higher. Among the states within 0.1 eV of the edge, that vertical distance falls to about 0.35 eV.", "Holes, whose edge lies at Γ: 0.54 mₑ at 10° from the normal to the bc plane, 0.76 along b and 0.85 at 10° from c, with a harmonic mean of 0.69. Their density-of-states mass, with all bands and valleys, is 1.12 mₑ. At the edge's own wavevector, the next band lies 0.23 eV lower. Among the states within 0.1 eV of the edge, that vertical distance falls to about 0.01 eV.", "Each run chooses its own uniform k-mesh, which here has 280 points, so part of any difference from another run may be the mesh's."], "run_times": {"this_calculation": ["BoltzTraP2, band interpolation and Boltzmann transport (10 atoms, 4 bands, 596 irreducible k-points): 8 s on 4 vCPUs (AMD EPYC)."]}}], "notes_on_the_results": {"notes": ["The remaining notes are on the crystal's structure and ground state.", "At its size, the gap in r²SCAN is typically 20 to 40% too narrow, by our tests, and can be under half the real one."]}, "run_times": {"this_property": ["Our DFT code, r²SCAN single point with band energies, 5 runs (10 atoms, 135 k-points): from 6 s (bands at 89 k-points) to 11 s (bands at 287 k-points) on 16 vCPUs (AMD EPYC), summing to 44 s.", "BoltzTraP2, band interpolation and Boltzmann transport (10 atoms, 4 bands, 600 irreducible k-points): 6 s on 4 vCPUs (AMD EPYC).", "Together these used 12 vCPU-minutes."]}}